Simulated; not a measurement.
{"formula": "MgNbTeO6", "space_group": "P-31c", "property": "plasma frequency and Fermi velocity", "method": {"name": "r²SCAN", "program": "The DFT code and BoltzTraP2 26.3.1", "known_error": "In our tests on 28 metals, its plasma frequencies missed the measured ones by 13% in the median and were mostly too high, most of all in the magnets Fe and FeSn, at 1.7 and 2.6 times the measured."}, "notes": ["BoltzTraP2 interpolated the bands from 315 irreducible k-points. The sums over the Fermi surface are at 300 K, without spin–orbit coupling. The plasma frequency is Drude's, unscreened. All electrons are taken to have one mean free path λ, which isn't calculated. Correlations that make electrons heavier are left out.", "These are the figures of the magnetic order that is given, and can change much with that order.", "The remaining notes are on the crystal's structure and ground state.", "Without a U, r²SCAN can turn an insulating oxide or halide with moments into a metal.", "r²SCAN can give a metal moments that are too large, or that the real one lacks, and can choose the wrong order."], "caution": "Some of these results are doubtful; see the notes after them.", "structure": {"cell": {"a": 5.266, "c": 8.958}, "sites": [["Mg", "2b", 0, 0, 0], ["Nb", "2c", "1/3", "2/3", 0.25], ["Te", "2d", "2/3", "1/3", 0.25], ["O", "12i", 0.002, 0.3494, 0.1324]], "relaxed_in": "r²SCAN", "starting_structure": "a calculated one from the Alexandria database"}, "values": {"plasma_frequency_eV": 0.41, "rms_fermi_velocity_1e5_m_per_s": 1.15, "resistivity_times_mean_free_path_1e-16_ohm_m2": 402, "lowest_plasma_frequency_eV": 0.15, "highest_plasma_frequency_eV": 0.49, "resistivity_times_mean_free_path_along_best_axis_1e-16_ohm_m2": 284, "resistivity_times_mean_free_path_along_worst_axis_1e-16_ohm_m2": null, "spin_polarisation_of_current_percent": -43}, "ground_state": {"method": "r²SCAN", "program": "dft", "energy_above_hull_meV_per_atom": 213, "magnetic_order": "ferromagnetic", "kind_of_order_is_decided_in_this_method": false}, "notes_on_the_results": {"notes": ["The plasma frequency is 0.49 eV in the ab plane and 0.15 along c, with a root mean square of 0.41.", "The resistivity times λ is 284 × 10⁻¹⁶ Ω m² in the ab plane and 2300 along c, with a harmonic mean of 402. A product of over 999 isn't given as a value, since it is only rough, and the k-mesh's noise can make it far too low.", "The mean plasma frequency is 0.22 eV for the majority spin and 0.35 eV for the minority spin, which add in squares. In these sums the two spins have 0.04 and 0.02 states per eV and atom, with root-mean-square velocities of 0.75 and 1.69 × 10⁵ m/s. With one relaxation time, the current's spin polarisation is 43%, in favour of the minority spin.", "A plasma frequency under 0.2 eV may be mostly the k-mesh's noise.", "In this method it has few carriers, whose number rests on a slight overlap of the bands, so these figures are only rough.", "The remaining notes are on the crystal's structure and ground state.", "The magnetic order is undecided, since the lowest states are too close to rank with confidence.", "The Nb ions lie on a symmetry axis and, by a rough count from the net moment, may have their d level partly filled, and no run started from a Jahn–Teller distortion that alternates from ion to ion. So r²SCAN could have missed a gap that needs such a distortion, or an order of the orbitals or charges.", "By the formula's charges, its Te has a partly filled s shell, so in the real crystal those ions may split into two valences, and have no moments. In our tests the lowest forms of BaBiO₃, SrBiO₃ and BiO₂ had two Bi sites and no moments."]}, "run_times": {"this_property": ["r²SCAN single point with band energies, 5 runs (18 atoms, 600 k-points, spin-polarised): from 27 s to 50 s (both of those: bands at 320 k-points) on 16 vCPUs, summing to 3.1 min.", "BoltzTraP2, band interpolation and Boltzmann transport, 3 runs (18 atoms, 4 bands): from 2 s (50 irreducible k-points) to 3 s (315 irreducible k-points) on 4 vCPUs (AMD EPYC), summing to 7 s.", "Together these used 51 vCPU-minutes."]}}